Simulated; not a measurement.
{"formula": "La2Si2O7", "space_group": "C2/m", "property": "point defect", "of": {"defect": "interstitial H"}, "method": {"name": "DD-RSH-CAM supercell at one k-point, with the atoms held where r²SCAN left them after a search in PBEsol, and corrected for its size", "program": "VASP 6.6.1, with our DFT code for the band gap and the permittivities, and pydefect 0.10.1 for the correction", "known_error": "Hydrogen's levels were 0.13 eV from measured ones on average in eight semiconductors, though in wide gaps it came out deep where a shallow state is also seen."}, "notes": ["Charges from +1 to −1 were calculated, in a supercell of 66 atoms whose images lie 9.5 Å apart. There, at one mean-value k-point, away from Γ, VASP relaxed eleven defect structures with PBEsol, and then, with r²SCAN, the best at each charge that the defect held. A relaxation stops, often at its first step in the second functional, once it is predicted to gain under 4 meV more in the first or 8 meV in the second, and that gain is counted. One that runs out of steps may have up to 50 meV left. The size correction (after Kumagai and Oba) uses a static permittivity of 9.8 to 11.5 by axis.", "Only its likeliest places were calculated, so a lower one may have been missed. Only the nearest neighbours are listed, so longer bonds may be left out.", "In our tests on nine oxides of Zn, Cd or main-group metals, DD-RSH-CAM's gap was always wider than the measured one, by 0.7 eV on average. So this gap may be too wide, and levels may lie nearer one edge or both than is given.", "The remaining notes are on the crystal's structure and ground state.", "The gap in r²SCAN is typically 20 to 30% too narrow, by our tests."], "caution": "Some of these results are doubtful; see the notes after them.", "values": {"host_band_gap_eV": 8.13, "stable_charges": [1, -1], "transition_levels": [{"charges": "+1/-1", "above_valence_band_eV": 5.5, "below_conduction_band_eV": 2.63}]}, "structure": {"cell": {"a": 7.269, "b": 9.497, "c": 4.771, "beta": 100.81}, "sites": [["La", "4g", 0, 0.3029, 0], ["Si", "4i", 0.2116, 0, 0.4194], ["O", "2c", 0, 0, 0.5], ["O", "4i", 0.3647, 0, 0.7146], ["O", "8j", 0.2344, 0.1415, 0.2347]], "relaxed_in": "r²SCAN", "starting_structure": "a calculated one from the Alexandria database"}, "ground_state": {"method": "r²SCAN", "program": "our DFT code", "energy_above_hull_meV_per_atom": 62, "magnetic_order": "none"}, "notes_on_the_results": {"notes": ["VASP then ran DD-RSH-CAM on three of the defect's structures and on the perfect cell, with the atoms held. Those are the states that were stable in r²SCAN or might become so, and the hybrid hasn't tested any other charge. The valence-band top is the perfect cell's highest level, moved by r²SCAN's step from its k-point to the true top, and the gap of 8.1 eV is DD-RSH-CAM's by our DFT code. DD-RSH-CAM's share of exact exchange falls from 100% at short range to 32% at long range, which is the inverse of the crystal's electronic permittivity, and is half way between at 0.3 Å.", "As the Fermi level rises through the gap, the defect's charge goes from +1 to −1. (+1/−1) lies 5.50 eV above the valence-band top and 2.63 eV below the conduction-band bottom. It takes more than one electron at once (negative U), and there the charge 0 lies 1.44 eV higher.", "Counting from the valence-band top, the study from r²SCAN's energies, in HSE06's gap of 6.2 eV, has (+1/−1) at 4.00 eV. That puts (+1/−1) 2.22 eV below HSE06's conduction-band bottom.", "At a charge of +1, it has 1 O at 1.07 Å. At a charge of −1, it has 2 La at 2.22 Å and 5 O at 2.61 to 2.66 Å.", "Much of the conduction-band bottom lies on La, whose 4f levels r²SCAN misplaces, so the defect's levels are less sure than usual.", "The remaining notes are on the crystal's structure and ground state.", "The crystal lies 62 meV per atom above another structure of this formula, in space group P4_1."]}, "run_times": {"this_property": ["Our DFT code, r²SCAN DFPT permittivity and Born charges with their ground state (11 atoms, 75 k-points, further k-points of its own for the field's response): 11 s on 16 vCPUs (AMD EPYC).", "Our DFT code, RPA@r²SCAN dielectric matrix at one q-point with its ground state (11 atoms, 3 k-points, 675 empty bands, 150 eV screening cutoff): 8 s on 16 vCPUs (Intel Xeon).", "Our DFT code, DD-RSH-CAM single point (11 atoms, 36 k-points): 27 s on 16 vCPUs (Intel Xeon).", "Our DFT code, DD-RSH-CAM's screened stand-in single point with band energies (11 atoms, 36 k-points, bands at 3 k-points): 61 s on 16 vCPUs (Intel Xeon).", "Our DFT code, r²SCAN single point (11 atoms, 75 k-points): 8 s on 4 vCPUs (AMD EPYC).", "Our DFT code, HSE06 single point with band energies (11 atoms, 36 k-points, bands at 3 k-points): 42 s on 16 vCPUs (AMD EPYC).", "Our DFT code, r²SCAN single point with band energies (11 atoms, 135 k-points, bands at 4 k-points): 10 s on 4 vCPUs (AMD EPYC).", "Our DFT code, r²SCAN DFPT Γ-point phonons, permittivity and Born charges with their ground state (11 atoms, 75 k-points, further k-points of its own for the field's response): 17 s on 16 vCPUs (AMD EPYC).", "pydefect, finite-size charge corrections, 13 runs: 2 to 3 s each on 4 vCPUs (Intel Xeon), summing to 27 s.", "Its runs, timed or not, include those on the perfect crystal, and the semilocal search for the defect's structures."]}}